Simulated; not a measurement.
{"material": "Ag on AlSb(110)", "family": "semiconductors under one contact", "design": {"semiconductor": "AlSb", "face": "(110)", "contact": "Ag"}, "name": "Ag on AlSb(110)", "semiconductor": "AlSb", "semiconductor_face": "(110)", "contact": "Ag", "contact_structure": "fcc", "contact_space_group": "Fm-3m", "spin": "none, so any magnetic order is left out", "terminating_element": null, "segregated_element": null, "method": "Periodic cells of alternating semiconductor and contact, each with two interfaces and its own orientation of the contact, which takes the strain. The learned potential PET-MAD chose each cell's endings and arrangement. Our DFT code then relaxed all but the semiconductor's middle in r²SCAN (PAW, 480 eV). A barrier joins r²SCAN's Fermi level to the bulk's HSE06 band edges through the electrostatic potential in that middle, with spin–orbit coupling in the valence edge. It and the interface energy are means of the cell's two interfaces. The interface energy is against the bulk semiconductor and the strained contact, whose strain energy is the learned potential's, at the chemical potentials given, which are in the middle of any range that is left free, and against the pure element for any added atoms. That with no reservoir has each cell at the potentials that favour it least, of those that the two crystals allow. A relaxation has settled once its forces are under 0.12 eV/Å and the next step promises under 0.03 eV, or once they are under 0.35 eV/Å and two steps have gained under 0.03 eV.", "check_against_measurements": {"summary": "The calculated electron barriers were compared with 84 published values, for cleanly laid metals and a few silicides on 16 semiconductors, and their difference between two semiconductors under one contact was 0.42 eV off (root mean square), or 0.38 eV without two partly finished cases. Diamond, SiC, GaN and ZnO were then set aside, as their barriers had been 0.6 to 1.2 eV off in separate checks of changing the contact, and on the other eleven it was 0.30 eV off, against 0.58 eV for predicting none, with barriers that were 0.16 eV too low on average, and nearly 0.4 eV on ZnS, ZnTe and CdTe. The difference between two contacts on one III–V crystal was worse than predicting none, and so was that between two nitrides or other such compounds on Si or Ge. On Ge, counting a later comparison, six of the seven contacts that were calculated under 0.35 eV measure 0.49 to 0.60. The ordered alloys, InAs, GaSb, AlSb, AlP, BP, BAs, BeTe, CdSe, the polar faces of CdS, compound contacts on any of these but Si and Ge, hole barriers, interface energies and the effect of changing the face are unchecked.", "properties": {"electron barrier": {"bar": "missed, with an error in a change of 0.42 eV, against a bar of 0.40 and 1.50 for predicting no change, once two partly finished cases are counted", "least_change_taken_as_resolved": "0.45 eV"}}, "failed": {"a barrier's change between two contacts on one III–V crystal": "an error in a change of 0.22 eV, against a bar of 0.40 and 0.17 for predicting no change", "a barrier's change between two nitrides or other such compounds on Si or Ge": "an error in a change of 0.36 eV, against a bar of 0.40 and 0.26 for predicting no change"}}, "notes": ["every interface is clean and at 0 K; the search lets the outer 3 to 4 Å of each crystal mix, which for a reactive metal can take up most or all of the contact, as that may be only 11 Å thick", "the search is short and can miss the lowest arrangement, and the barriers have no image lowering or band bending", "the k-mesh is shifted to leave out the zone's centre, so states at a band's very edge aren't sampled; a negative barrier means that the Fermi level lies in the band, and its size is rough", "VASP supplied the band edges' small steps from the k-mesh to the true extrema, and the spin–orbit shift"], "caution": "Some of these results are doubtful; see the notes after them.", "electron_barrier_eV": 0.96, "hole_barrier_eV": 0.61, "hse06_band_gap_eV": 1.57, "interface_energy_J_per_m2": 0.69, "interface_energy_with_no_reservoir_J_per_m2": 0.69, "values_are": "means over the cells", "cells_without_a_result": 0, "barrier_standard_error_eV": 0.07, "barrier_standard_error_is": "from the 0.14 eV by which such a contact's cells usually scatter", "chemical_potentials_against_the_elements_eV": {"Al": -0.27, "Sb": -0.27, "Ag": 0.0}, "cells": [{"contact_face": "(111)", "contact_strains_percent": [3.7, -2.7], "area_angstrom2": 81.0, "formula": "Ag66Al36Sb36", "electron_barrier_eV": 1.02, "hole_barrier_eV": 0.55, "interface_energy_J_per_m2": 0.63, "k_mesh": [4, 4, 1], "largest_force_eV_per_angstrom": 0.021, "relaxation_settled": true, "thickest_mixed_layer_angstrom": 0.0, "contact_atoms": 66, "contact_atoms_over_3.6_angstrom_from_the_semiconductors": 44, "structure_from_the_learned_potential": {"lattice_angstrom": [[4.37, 6.18, 0.0], [-8.74, 6.18, 0.0], [-2.21, 5.231, 40.515]], "species": ["Ag", "Ag", "Ag", "Ag", "Ag", "Ag", "Ag", "Ag", "Ag", "Ag", "Ag", "Ag", "Ag", "Ag", "Ag", "Ag", "Ag", "Ag", "Ag", "Ag", "Ag", "Ag", "Al", "Al", "Al", "Sb", "Sb", "Sb", "Sb", "Sb", "Sb", "Al", "Al", "Al", "Al", "Al", "Al", "Sb", "Sb", "Sb", "Al", "Al", "Al", "Sb", "Sb", "Sb", "Al", "Al", "Al", "Sb", "Sb", "Sb", "Al", "Al", "Al", "Sb", "Sb", "Sb", "Al", "Al", "Al", "Sb", "Sb", "Sb", "Al", "Al", "Al", "Sb", "Sb", "Sb", "Al", "Al", "Al", "Sb", "Sb", "Sb", "Sb", "Sb", "Sb", "Al", "Al", "Al", "Al", "Al", "Al", "Sb", "Sb", "Sb", "Sb", "Sb", "Sb", "Al", "Al", "Al", "Ag", "Ag", "Ag", "Ag", "Ag", "Ag", "Ag", "Ag", "Ag", "Ag", "Ag", "Ag", "Ag", "Ag", "Ag", "Ag", "Ag", "Ag", "Ag", "Ag", "Ag", "Ag", "Ag", "Ag", "Ag", "Ag", "Ag", "Ag", "Ag", "Ag", "Ag", "Ag", "Ag", "Ag", "Ag", "Ag", "Ag", "Ag", "Ag", "Ag", "Ag", "Ag", "Ag", "Ag"], "cartesian_positions_angstrom": [[0.512, 0.778, -16.76], [-0.317, 6.408, -16.722], [-2.301, 1.889, -16.73], [2.453, 5.234, -16.711], [-5.837, 8.651, -16.726], [-3.081, 7.504, -16.709], [-5.488, 5.831, -16.703], [0.057, 3.569, -16.686], [-0.702, 9.216, -16.68], [-2.68, 4.686, -16.662], [-3.486, 10.314, -16.652], [3.224, 6.767, -14.481], [1.235, 2.381, -14.414], [-4.736, 7.415, -14.389], [0.746, 5.116, -14.341], [0.393, 7.956, -14.349], [-1.947, 6.178, -14.322], [-2.351, 9.082, -14.319], [-7.146, 5.677, -14.304], [-4.364, 4.6, -14.278], [-1.592, 3.398, -14.19], [-5.129, 10.219, -14.137], [-4.375, 12.264, -12.125], [-0.043, 6.187, -12.075], [-4.331, 6.062, -12.06], [-2.186, 1.607, -11.992], [-6.516, 7.695, -11.966], [-2.23, 7.764, -11.899], [0.018, 4.646, -9.876], [-4.386, 10.818, -9.863], [-4.36, 4.601, -9.83], [2.184, 3.097, -9.811], [-2.154, 3.114, -9.791], [-2.2, 9.307, -9.749], [0.011, 6.173, -7.659], [-4.372, 12.356, -7.655], [-4.373, 6.177, -7.65], [-6.556, 7.716, -7.646], [2.194, 7.718, -7.641], [-2.181, 7.704, -7.628], [-2.185, 9.27, -5.463], [-6.555, 9.27, -5.463], [-2.185, 3.09, -5.463], [-4.37, 4.635, -5.463], [-4.37, 10.816, -5.463], [0.0, 4.635, -5.463], [-4.37, 6.18, -3.278], [-4.37, 12.361, -3.278], [0.0, 6.18, -3.278], [-2.185, 7.725, -3.278], [-6.555, 7.725, -3.278], [2.185, 7.725, -3.278], [-2.185, 9.27, -1.092], [-6.555, 9.27, -1.092], [-2.185, 3.09, -1.092], [-4.37, 4.635, -1.092], [-4.37, 10.816, -1.092], [0.0, 4.635, -1.092], [-4.37, 6.18, 1.092], [-8.74, 6.18, 1.092], [0.0, 6.18, 1.092], [-2.185, 7.725, 1.092], [-6.555, 7.725, 1.092], [2.185, 7.725, 1.092], [-2.185, 9.27, 3.278], [-6.555, 9.27, 3.278], [-2.185, 3.09, 3.278], [-4.37, 4.635, 3.278], [-4.37, 10.816, 3.278], [0.0, 4.635, 3.278], [-4.37, 6.18, 5.463], [-8.74, 6.18, 5.463], [0.0, 6.18, 5.463], [-2.185, 7.725, 5.463], [-6.555, 7.725, 5.463], [2.185, 7.725, 5.463], [0.002, 4.617, 7.63], [-4.379, 4.621, 7.643], [-4.37, 10.806, 7.642], [-2.19, 3.09, 7.647], [-2.196, 9.262, 7.655], [-6.552, 9.257, 7.66], [-0.019, 6.231, 9.743], [-8.725, 6.199, 9.791], [-4.384, 6.169, 9.813], [2.192, 7.704, 9.833], [-2.221, 7.718, 9.861], [-6.546, 7.723, 9.873], [-0.033, 4.693, 11.899], [-4.35, 4.58, 11.967], [-4.387, 10.86, 11.987], [-2.129, 2.989, 12.062], [2.124, 3.087, 12.07], [-2.21, 9.152, 12.128], [-2.97, 7.148, 14.143], [-8.179, 6.507, 14.18], [2.154, 7.704, 14.276], [0.182, 3.098, 14.318], [-0.638, 8.778, 14.322], [-0.206, 6.01, 14.32], [2.526, 4.878, 14.329], [-5.844, 8.222, 14.352], [-2.605, 4.334, 14.382], [-5.357, 5.486, 14.393], [-3.373, 9.875, 14.478], [3.279, 6.42, 16.657], [-1.888, 5.87, 16.671], [0.504, 7.532, 16.675], [-4.636, 7.0, 16.685], [1.262, 1.903, 16.693], [-1.484, 3.058, 16.702], [0.905, 4.727, 16.696], [-7.037, 5.314, 16.708], [-2.27, 8.662, 16.737], [-5.085, 9.793, 16.744], [-4.268, 4.165, 16.742], [-6.326, 6.85, 19.063], [1.994, 3.465, 19.086], [-0.772, 4.597, 19.068], [-3.544, 5.718, 19.068], [-4.347, 11.345, 19.074], [1.625, 6.276, 19.054], [-1.16, 7.403, 19.057], [-3.951, 8.53, 19.083], [-0.38, 1.786, 19.06], [-3.151, 2.899, 19.075], [-1.573, 10.216, 19.096], [-5.623, 8.391, 21.454], [2.728, 5.009, 21.453], [-0.039, 6.142, 21.413], [-2.837, 7.263, 21.423], [-8.001, 6.711, 21.432], [-2.028, 1.645, 21.438], [-0.463, 8.942, 21.448], [-3.241, 10.074, 21.461], [0.332, 3.333, 21.458], [-2.437, 4.442, 21.452], [-5.22, 5.576, 21.43]]}, "structure_relaxed_in_r2scan": {"lattice_angstrom": [[4.37, 6.18, 0.0], [-8.74, 6.18, 0.0], [-2.18, 5.222, 40.484]], "species": ["Ag", "Ag", "Ag", "Ag", "Ag", "Ag", "Ag", "Ag", "Ag", "Ag", "Ag", "Ag", "Ag", "Ag", "Ag", "Ag", "Ag", "Ag", "Ag", "Ag", "Ag", "Ag", "Al", "Al", "Al", "Sb", "Sb", "Sb", "Sb", "Sb", "Sb", "Al", "Al", "Al", "Al", "Al", "Al", "Sb", "Sb", "Sb", "Al", "Al", "Al", "Sb", "Sb", "Sb", "Al", "Al", "Al", "Sb", "Sb", "Sb", "Al", "Al", "Al", "Sb", "Sb", "Sb", "Al", "Al", "Al", "Sb", "Sb", "Sb", "Al", "Al", "Al", "Sb", "Sb", "Sb", "Al", "Al", "Al", "Sb", "Sb", "Sb", "Sb", "Sb", "Sb", "Al", "Al", "Al", "Al", "Al", "Al", "Sb", "Sb", "Sb", "Sb", "Sb", "Sb", "Al", "Al", "Al", "Ag", "Ag", "Ag", "Ag", "Ag", "Ag", "Ag", "Ag", "Ag", "Ag", "Ag", "Ag", "Ag", "Ag", "Ag", "Ag", "Ag", "Ag", "Ag", "Ag", "Ag", "Ag", "Ag", "Ag", "Ag", "Ag", "Ag", "Ag", "Ag", "Ag", "Ag", "Ag", "Ag", "Ag", "Ag", "Ag", "Ag", "Ag", "Ag", "Ag", "Ag", "Ag", "Ag", "Ag"], "cartesian_positions_angstrom": [[0.515, 0.798, -16.752], [-0.328, 6.419, -16.712], [-2.31, 1.904, -16.705], [2.445, 5.25, -16.712], [-5.837, 8.664, -16.701], [-3.076, 7.523, -16.701], [-5.498, 5.842, -16.702], [0.058, 3.576, -16.674], [-0.698, 9.225, -16.662], [-2.687, 4.7, -16.658], [-3.491, 10.326, -16.644], [3.236, 6.78, -14.483], [1.25, 2.4, -14.402], [-4.73, 7.417, -14.398], [0.734, 5.125, -14.351], [0.395, 7.961, -14.344], [-1.955, 6.176, -14.301], [-2.349, 9.085, -14.311], [-7.142, 5.68, -14.306], [-4.369, 4.6, -14.273], [-1.592, 3.4, -14.189], [-5.117, 10.23, -14.144], [-4.394, 12.212, -12.13], [-0.045, 6.173, -12.078], [-4.316, 6.077, -12.066], [-2.183, 1.573, -11.977], [-6.536, 7.658, -11.961], [-2.216, 7.768, -11.879], [0.015, 4.641, -9.867], [-4.392, 10.81, -9.842], [-4.355, 4.614, -9.83], [2.181, 3.089, -9.81], [-2.157, 3.113, -9.793], [-2.191, 9.323, -9.736], [0.011, 6.169, -7.665], [-4.376, 12.358, -7.654], [-4.368, 6.179, -7.655], [-6.557, 7.715, -7.643], [2.189, 7.722, -7.64], [-2.178, 7.71, -7.624], [-2.185, 9.27, -5.463], [-6.555, 9.27, -5.463], [-2.185, 3.09, -5.463], [-4.37, 4.635, -5.463], [-4.37, 10.816, -5.463], [0.0, 4.635, -5.463], [-4.37, 6.18, -3.278], [-4.37, 12.361, -3.278], [0.0, 6.18, -3.278], [-2.185, 7.725, -3.278], [-6.555, 7.725, -3.278], [2.185, 7.725, -3.278], [-2.185, 9.27, -1.092], [-6.555, 9.27, -1.092], [-2.185, 3.09, -1.092], [-4.37, 4.635, -1.092], [-4.37, 10.816, -1.092], [0.0, 4.635, -1.092], [-4.37, 6.18, 1.092], [-8.74, 6.18, 1.092], [0.0, 6.18, 1.092], [-2.185, 7.725, 1.092], [-6.555, 7.725, 1.092], [2.185, 7.725, 1.092], [-2.185, 9.27, 3.278], [-6.555, 9.27, 3.278], [-2.185, 3.09, 3.278], [-4.37, 4.635, 3.278], [-4.37, 10.816, 3.278], [0.0, 4.635, 3.278], [-4.37, 6.18, 5.463], [-8.74, 6.18, 5.463], [0.0, 6.18, 5.463], [-2.185, 7.725, 5.463], [-6.555, 7.725, 5.463], [2.185, 7.725, 5.463], [0.002, 4.63, 7.629], [-4.382, 4.631, 7.644], [-4.374, 10.818, 7.639], [-2.19, 3.099, 7.654], [-2.2, 9.27, 7.657], [-6.552, 9.263, 7.668], [-0.015, 6.254, 9.738], [-8.726, 6.215, 9.789], [-4.387, 6.179, 9.818], [2.194, 7.728, 9.837], [-2.224, 7.731, 9.851], [-6.55, 7.741, 9.875], [-0.034, 4.707, 11.883], [-4.375, 4.562, 11.96], [-4.389, 10.86, 11.967], [-2.125, 3.011, 12.078], [2.123, 3.092, 12.094], [-2.234, 9.128, 12.149], [-2.975, 7.141, 14.153], [-8.186, 6.49, 14.186], [2.146, 7.69, 14.276], [0.168, 3.082, 14.306], [-0.654, 8.761, 14.348], [-0.196, 6.001, 14.325], [2.529, 4.866, 14.341], [-5.87, 8.205, 14.369], [-2.607, 4.323, 14.402], [-5.34, 5.486, 14.402], [-3.388, 9.864, 14.484], [3.274, 6.402, 16.66], [-1.894, 5.849, 16.686], [0.495, 7.522, 16.683], [-4.647, 6.99, 16.696], [1.249, 1.892, 16.694], [-1.482, 3.04, 16.702], [0.898, 4.715, 16.689], [-7.044, 5.298, 16.708], [-2.274, 8.644, 16.738], [-5.096, 9.776, 16.745], [-4.279, 4.154, 16.732], [-6.333, 6.845, 19.058], [1.998, 3.462, 19.078], [-0.76, 4.582, 19.064], [-3.548, 5.712, 19.068], [-4.345, 11.332, 19.076], [1.623, 6.273, 19.053], [-1.168, 7.39, 19.054], [-3.949, 8.526, 19.071], [-0.384, 1.771, 19.047], [-3.146, 2.898, 19.066], [-1.566, 10.21, 19.086], [-5.613, 8.396, 21.439], [2.731, 5.017, 21.436], [-0.03, 6.141, 21.398], [-2.832, 7.263, 21.416], [-7.991, 6.71, 21.418], [-2.02, 1.652, 21.425], [-0.447, 8.936, 21.435], [-3.221, 10.069, 21.454], [0.351, 3.322, 21.451], [-2.422, 4.446, 21.435], [-5.215, 5.579, 21.419]]}}, {"contact_face": "(111)", "contact_strains_percent": [0.4, -1.7], "area_angstrom2": 108.0, "formula": "Ag92Al48Sb48", "electron_barrier_eV": 0.9, "hole_barrier_eV": 0.67, "interface_energy_J_per_m2": 0.7, "k_mesh": [4, 2, 1], "largest_force_eV_per_angstrom": 0.044, "relaxation_settled": true, "thickest_mixed_layer_angstrom": 0.0, "contact_atoms": 92, "contact_atoms_over_3.6_angstrom_from_the_semiconductors": 60, "structure_from_the_learned_potential": {"lattice_angstrom": [[-8.74, 0.0, 0.0], [-4.37, -12.361, 0.0], [-2.252, 4.783, 40.82]], "species": ["Ag", "Ag", "Ag", "Ag", "Ag", "Ag", "Ag", "Ag", "Ag", "Ag", "Ag", "Ag", "Ag", "Ag", "Ag", "Ag", "Ag", "Ag", "Ag", "Ag", "Ag", "Ag", "Ag", "Ag", "Ag", "Ag", "Ag", "Ag", "Ag", "Ag", "Ag", "Al", "Al", "Al", "Al", "Sb", "Sb", "Sb", "Sb", "Sb", "Sb", "Sb", "Al", "Al", "Sb", "Al", "Al", "Al", "Al", "Sb", "Al", "Sb", "Al", "Sb", "Sb", "Al", "Al", "Al", "Al", "Sb", "Sb", "Sb", "Sb", "Al", "Al", "Al", "Al", "Sb", "Sb", "Sb", "Sb", "Al", "Al", "Al", "Al", "Sb", "Sb", "Sb", "Sb", "Al", "Al", "Al", "Al", "Sb", "Sb", "Sb", "Sb", "Al", "Al", "Al", "Al", "Sb", "Sb", "Sb", "Sb", "Al", "Al", "Al", "Al", "Sb", "Sb", "Sb", "Sb", "Sb", "Sb", "Al", "Sb", "Al", "Sb", "Al", "Al", "Al", "Al", "Sb", "Al", "Al", "Sb", "Sb", "Sb", "Sb", "Sb", "Sb", "Sb", "Al", "Al", "Al", "Al", "Ag", "Ag", "Ag", "Ag", "Ag", "Ag", "Ag", "Ag", "Ag", "Ag", "Ag", "Ag", "Ag", "Ag", "Ag", "Ag", "Ag", "Ag", "Ag", "Ag", "Ag", "Ag", "Ag", "Ag", "Ag", "Ag", "Ag", "Ag", "Ag", "Ag", "Ag", "Ag", "Ag", "Ag", "Ag", "Ag", "Ag", "Ag", "Ag", "Ag", "Ag", "Ag", "Ag", "Ag", "Ag", "Ag", "Ag", "Ag", "Ag", "Ag", "Ag", "Ag", "Ag", "Ag", "Ag", "Ag", "Ag", "Ag", "Ag", "Ag", "Ag"], "cartesian_positions_angstrom": [[-8.174, -10.313, -16.892], [-2.332, -5.404, -16.852], [-5.226, -10.316, -16.881], [-11.074, -10.321, -16.878], [-2.325, -0.449, -16.86], [-5.254, -0.444, -16.846], [-8.15, -0.437, -16.832], [-5.251, -5.391, -16.804], [-8.148, -5.389, -16.797], [-3.797, -2.924, -16.799], [-9.599, -2.92, -16.792], [-6.702, -2.904, -16.778], [-3.787, -7.909, -16.741], [-9.622, -7.9, -16.738], [-6.694, -7.896, -16.693], [-6.716, -11.014, -14.633], [-9.586, -11.083, -14.553], [-3.774, -6.247, -14.503], [-2.33, -3.704, -14.503], [-9.632, -6.216, -14.487], [-12.562, -11.071, -14.514], [-3.822, -1.191, -14.476], [-0.836, -1.192, -14.44], [-5.242, -3.676, -14.386], [-6.694, -6.217, -14.387], [-8.15, -3.68, -14.352], [-6.714, -1.196, -14.335], [-11.074, -8.692, -14.186], [-8.176, -8.581, -14.065], [-5.243, -8.596, -13.892], [-2.372, -2.022, -12.239], [-8.612, -12.253, -12.194], [-0.084, -0.042, -12.157], [-8.579, -6.366, -12.118], [-4.603, -6.385, -12.067], [-10.943, -10.77, -12.047], [-2.224, -4.96, -11.997], [-6.581, -4.518, -11.967], [-6.467, -10.577, -11.914], [-4.334, -1.509, -9.925], [-8.776, -1.55, -9.892], [-8.731, -7.742, -9.829], [-10.929, -9.256, -9.833], [-2.189, -3.187, -9.815], [-4.377, -7.732, -9.779], [-6.548, -3.005, -9.804], [-6.548, -9.224, -9.664], [-4.365, -0.018, -7.664], [-8.735, -0.025, -7.665], [-10.92, -10.832, -7.669], [-8.721, -6.18, -7.653], [-6.55, -4.61, -7.661], [-4.378, -6.162, -7.626], [-2.176, -4.663, -7.62], [-6.549, -10.865, -7.598], [-6.555, -3.09, -5.463], [-2.185, -3.09, -5.463], [-6.555, -9.27, -5.463], [-10.925, -9.27, -5.463], [-8.74, -7.725, -5.463], [-4.37, -7.725, -5.463], [-4.37, -1.545, -5.463], [-8.74, -1.545, -5.463], [-4.37, 0.0, -3.278], [0.0, 0.0, -3.278], [-4.37, -6.18, -3.278], [-8.74, -6.18, -3.278], [-6.555, -4.635, -3.278], [-2.185, -4.635, -3.278], [-6.555, -10.816, -3.278], [-10.925, -10.816, -3.278], [-6.555, -9.27, -1.092], [-10.925, -9.27, -1.092], [-2.185, -3.09, -1.092], [-6.555, -3.09, -1.092], [-4.37, -1.545, -1.092], [-8.74, -1.545, -1.092], [-4.37, -7.725, -1.092], [-8.74, -7.725, -1.092], [-4.37, -6.18, 1.092], [-8.74, -6.18, 1.092], [0.0, 0.0, 1.092], [-4.37, 0.0, 1.092], [-6.555, -10.816, 1.092], [-10.925, -10.816, 1.092], [-2.185, -4.635, 1.092], [-6.555, -4.635, 1.092], [-2.185, -3.09, 3.278], [-6.555, -3.09, 3.278], [-10.925, -9.27, 3.278], [-6.555, -9.27, 3.278], [-4.37, -7.725, 3.278], [-8.74, -7.725, 3.278], [-8.74, -1.545, 3.278], [-4.37, -1.545, 3.278], [0.0, 0.0, 5.463], [-4.37, 0.0, 5.463], [-8.74, -6.18, 5.463], [-4.37, -6.18, 5.463], [-2.185, -4.635, 5.463], [-6.555, -4.635, 5.463], [-10.925, -10.816, 5.463], [-6.555, -10.816, 5.463], [-8.74, -7.772, 7.6], [-4.368, -1.572, 7.623], [-6.569, -3.071, 7.624], [-8.742, -1.525, 7.66], [-2.175, -3.092, 7.655], [-4.369, -7.741, 7.668], [-6.554, -9.291, 7.661], [-10.923, -9.288, 7.662], [-8.745, -6.133, 9.67], [-4.372, -12.279, 9.799], [-6.574, -4.641, 9.778], [-4.386, -6.162, 9.828], [-4.382, -0.092, 9.817], [-2.187, -4.65, 9.84], [-6.599, -10.827, 9.879], [-10.903, -10.779, 9.92], [-8.642, -7.507, 11.909], [-8.787, -1.431, 11.97], [-4.439, -1.859, 12.004], [-4.411, -7.686, 12.037], [-6.81, -3.292, 12.064], [-2.052, -3.268, 12.127], [-6.64, -9.344, 12.153], [-10.813, -9.144, 12.193], [-9.01, -11.287, 12.245], [-7.493, -5.486, 13.875], [-10.433, -5.471, 14.093], [-4.588, -5.582, 14.181], [-4.601, -10.45, 14.344], [-1.66, -0.575, 14.354], [-7.495, -0.568, 14.402], [-8.945, -3.11, 14.394], [-7.459, -10.453, 14.437], [-10.446, -10.448, 14.487], [-6.077, -7.964, 14.492], [-3.143, -3.1, 14.488], [-4.582, -0.598, 14.515], [-6.025, -3.137, 14.513], [-3.099, -7.979, 14.546], [-8.973, -7.91, 14.617], [-8.946, -4.791, 16.688], [-3.137, -4.792, 16.731], [-6.043, -4.804, 16.739], [-4.586, -12.16, 16.796], [-7.481, -12.174, 16.808], [-10.42, -12.179, 16.817], [-1.66, -2.278, 16.804], [-6.033, -9.693, 16.831], [-7.506, -2.281, 16.816], [-11.88, -9.702, 16.848], [-8.946, -9.704, 16.858], [-4.59, -7.22, 16.86], [-7.48, -7.215, 16.86], [-4.585, -2.294, 16.863], [-10.429, -7.211, 16.873], [-8.958, -1.495, 19.231], [-3.121, -1.498, 19.234], [-1.669, -3.964, 19.153], [-6.049, -1.5, 19.24], [-4.586, -3.968, 19.18], [-3.129, -6.423, 19.212], [-7.503, -3.963, 19.159], [-6.043, -6.424, 19.213], [-4.586, -8.913, 19.235], [-8.954, -6.42, 19.194], [-7.498, -8.916, 19.241], [-6.04, -11.382, 19.211], [-10.411, -8.917, 19.238], [-8.955, -11.395, 19.208], [-11.872, -11.387, 19.214], [-1.666, -2.297, 21.662], [-4.582, -2.298, 21.629], [-3.123, -4.736, 21.572], [-7.501, -2.296, 21.658], [-6.043, -4.737, 21.574], [-4.583, -7.226, 21.589], [-8.952, -4.739, 21.585], [-7.495, -7.227, 21.579], [-6.037, -9.708, 21.632], [-10.408, -7.229, 21.576], [-8.952, -9.72, 21.627], [-7.489, -12.18, 21.61], [-11.868, -9.711, 21.627], [-10.414, -12.18, 21.606], [-4.584, -12.178, 21.624]]}, "structure_relaxed_in_r2scan": {"lattice_angstrom": [[-8.74, 0.0, 0.0], [-4.37, -12.361, 0.0], [-2.25, 4.887, 40.826]], "species": ["Ag", "Ag", "Ag", "Ag", "Ag", "Ag", "Ag", "Ag", "Ag", "Ag", "Ag", "Ag", "Ag", "Ag", "Ag", "Ag", "Ag", "Ag", "Ag", "Ag", "Ag", "Ag", "Ag", "Ag", "Ag", "Ag", "Ag", "Ag", "Ag", "Ag", "Ag", "Al", "Al", "Al", "Al", "Sb", "Sb", "Sb", "Sb", "Sb", "Sb", "Sb", "Al", "Al", "Sb", "Al", "Al", "Al", "Al", "Sb", "Al", "Sb", "Al", "Sb", "Sb", "Al", "Al", "Al", "Al", "Sb", "Sb", "Sb", "Sb", "Al", "Al", "Al", "Al", "Sb", "Sb", "Sb", "Sb", "Al", "Al", "Al", "Al", "Sb", "Sb", "Sb", "Sb", "Al", "Al", "Al", "Al", "Sb", "Sb", "Sb", "Sb", "Al", "Al", "Al", "Al", "Sb", "Sb", "Sb", "Sb", "Al", "Al", "Al", "Al", "Sb", "Sb", "Sb", "Sb", "Sb", "Sb", "Al", "Sb", "Al", "Sb", "Al", "Al", "Al", "Al", "Sb", "Al", "Al", "Sb", "Sb", "Sb", "Sb", "Sb", "Sb", "Sb", "Al", "Al", "Al", "Al", "Ag", "Ag", "Ag", "Ag", "Ag", "Ag", "Ag", "Ag", "Ag", "Ag", "Ag", "Ag", "Ag", "Ag", "Ag", "Ag", "Ag", "Ag", "Ag", "Ag", "Ag", "Ag", "Ag", "Ag", "Ag", "Ag", "Ag", "Ag", "Ag", "Ag", "Ag", "Ag", "Ag", "Ag", "Ag", "Ag", "Ag", "Ag", "Ag", "Ag", "Ag", "Ag", "Ag", "Ag", "Ag", "Ag", "Ag", "Ag", "Ag", "Ag", "Ag", "Ag", "Ag", "Ag", "Ag", "Ag", "Ag", "Ag", "Ag", "Ag", "Ag"], "cartesian_positions_angstrom": [[-8.176, -10.344, -16.925], [-2.329, -5.439, -16.861], [-5.232, -10.353, -16.92], [-11.076, -10.356, -16.88], [-2.322, -0.487, -16.869], [-5.266, -0.479, -16.855], [-8.154, -0.476, -16.836], [-5.262, -5.417, -16.82], [-8.144, -5.411, -16.816], [-3.802, -2.961, -16.814], [-9.601, -2.954, -16.803], [-6.702, -2.937, -16.789], [-3.795, -7.949, -16.743], [-9.62, -7.94, -16.73], [-6.692, -7.934, -16.701], [-6.714, -10.972, -14.662], [-9.571, -11.068, -14.573], [-3.786, -6.252, -14.534], [-2.336, -3.716, -14.507], [-9.631, -6.212, -14.506], [-12.579, -11.062, -14.552], [-3.837, -1.186, -14.5], [-0.84, -1.197, -14.444], [-5.247, -3.674, -14.398], [-6.696, -6.219, -14.407], [-8.144, -3.684, -14.374], [-6.723, -1.188, -14.369], [-11.078, -8.693, -14.23], [-8.185, -8.565, -14.058], [-5.232, -8.58, -13.87], [-2.413, -2.008, -12.267], [-8.626, -12.25, -12.208], [-0.087, -0.051, -12.17], [-8.584, -6.358, -12.132], [-4.585, -6.382, -12.088], [-10.959, -10.769, -12.041], [-2.217, -4.927, -11.958], [-6.576, -4.539, -11.964], [-6.473, -10.583, -11.927], [-4.34, -1.491, -9.918], [-8.762, -1.528, -9.876], [-8.737, -7.721, -9.824], [-10.931, -9.246, -9.827], [-2.18, -3.161, -9.815], [-4.38, -7.716, -9.778], [-6.544, -3.004, -9.802], [-6.553, -9.21, -9.677], [-4.36, -0.006, -7.662], [-8.733, -0.011, -7.658], [-10.92, -10.823, -7.659], [-8.73, -6.169, -7.654], [-6.552, -4.606, -7.653], [-4.374, -6.156, -7.631], [-2.181, -4.643, -7.616], [-6.549, -10.847, -7.599], [-6.555, -3.09, -5.463], [-2.185, -3.09, -5.463], [-6.555, -9.27, -5.463], [-10.925, -9.27, -5.463], [-8.74, -7.725, -5.463], [-4.37, -7.725, -5.463], [-4.37, -1.545, -5.463], [-8.74, -1.545, -5.463], [-4.37, 0.0, -3.278], [0.0, 0.0, -3.278], [-4.37, -6.18, -3.278], [-8.74, -6.18, -3.278], [-6.555, -4.635, -3.278], [-2.185, -4.635, -3.278], [-6.555, -10.816, -3.278], [-10.925, -10.816, -3.278], [-6.555, -9.27, -1.092], [-10.925, -9.27, -1.092], [-2.185, -3.09, -1.092], [-6.555, -3.09, -1.092], [-4.37, -1.545, -1.092], [-8.74, -1.545, -1.092], [-4.37, -7.725, -1.092], [-8.74, -7.725, -1.092], [-4.37, -6.18, 1.092], [-8.74, -6.18, 1.092], [0.0, 0.0, 1.092], [-4.37, 0.0, 1.092], [-6.555, -10.816, 1.092], [-10.925, -10.816, 1.092], [-2.185, -4.635, 1.092], [-6.555, -4.635, 1.092], [-2.185, -3.09, 3.278], [-6.555, -3.09, 3.278], [-10.925, -9.27, 3.278], [-6.555, -9.27, 3.278], [-4.37, -7.725, 3.278], [-8.74, -7.725, 3.278], [-8.74, -1.545, 3.278], [-4.37, -1.545, 3.278], [0.0, 0.0, 5.463], [-4.37, 0.0, 5.463], [-8.74, -6.18, 5.463], [-4.37, -6.18, 5.463], [-2.185, -4.635, 5.463], [-6.555, -4.635, 5.463], [-10.925, -10.816, 5.463], [-6.555, -10.816, 5.463], [-8.732, -7.765, 7.596], [-4.366, -1.562, 7.621], [-6.558, -3.074, 7.631], [-8.736, -1.53, 7.649], [-2.174, -3.089, 7.657], [-4.364, -7.743, 7.654], [-6.548, -9.29, 7.659], [-10.912, -9.284, 7.66], [-8.734, -6.148, 9.687], [-4.36, -12.311, 9.809], [-6.562, -4.647, 9.77], [-4.372, -6.172, 9.818], [-4.366, -0.087, 9.826], [-2.177, -4.652, 9.824], [-6.572, -10.834, 9.86], [-10.903, -10.782, 9.91], [-8.628, -7.556, 11.917], [-8.772, -1.485, 11.98], [-4.413, -1.865, 11.978], [-4.41, -7.715, 12.016], [-6.784, -3.324, 12.076], [-2.039, -3.318, 12.147], [-6.614, -9.383, 12.148], [-10.817, -9.174, 12.193], [-9.083, -11.322, 12.282], [-7.486, -5.474, 13.853], [-10.434, -5.45, 14.115], [-4.586, -5.582, 14.214], [-4.608, -10.448, 14.372], [-1.646, -0.584, 14.398], [-7.498, -0.567, 14.42], [-8.936, -3.118, 14.441], [-7.458, -10.461, 14.433], [-10.455, -10.442, 14.513], [-6.087, -7.962, 14.507], [-3.138, -3.092, 14.503], [-4.574, -0.613, 14.528], [-6.03, -3.137, 14.53], [-3.08, -7.968, 14.544], [-8.961, -7.868, 14.638], [-8.95, -4.799, 16.724], [-3.137, -4.796, 16.734], [-6.043, -4.812, 16.742], [-4.584, -12.159, 16.821], [-7.482, -12.175, 16.825], [-10.42, -12.184, 16.83], [-1.657, -2.271, 16.83], [-6.04, -9.694, 16.838], [-7.507, -2.276, 16.836], [-11.887, -9.703, 16.856], [-8.942, -9.712, 16.858], [-4.591, -7.223, 16.842], [-7.478, -7.223, 16.882], [-4.586, -2.3, 16.857], [-10.43, -7.218, 16.885], [-8.964, -1.492, 19.262], [-3.138, -1.499, 19.248], [-1.681, -3.958, 19.155], [-6.048, -1.503, 19.252], [-4.594, -3.962, 19.177], [-3.138, -6.414, 19.21], [-7.507, -3.957, 19.16], [-6.049, -6.418, 19.216], [-4.594, -8.902, 19.24], [-8.962, -6.426, 19.207], [-7.507, -8.916, 19.248], [-6.05, -11.377, 19.218], [-10.418, -8.914, 19.241], [-8.964, -11.397, 19.215], [-11.872, -11.382, 19.222], [-1.674, -2.273, 21.674], [-4.586, -2.276, 21.655], [-3.133, -4.712, 21.565], [-7.502, -2.27, 21.671], [-6.042, -4.713, 21.57], [-4.587, -7.197, 21.591], [-8.957, -4.715, 21.562], [-7.498, -7.208, 21.583], [-6.041, -9.678, 21.635], [-10.414, -7.208, 21.583], [-8.957, -9.702, 21.624], [-7.494, -12.155, 21.608], [-11.872, -9.682, 21.625], [-10.416, -12.158, 21.608], [-4.588, -12.143, 21.617]]}}, {"contact_face": "(111)", "contact_strains_percent": [3.7, -2.7], "area_angstrom2": 81.0, "formula": "Ag66Al36Sb36", "electron_barrier_eV": 1.01, "hole_barrier_eV": 0.56, "interface_energy_J_per_m2": 0.67, "k_mesh": [4, 4, 1], "largest_force_eV_per_angstrom": 0.029, "relaxation_settled": true, "thickest_mixed_layer_angstrom": 0.0, "contact_atoms": 66, "contact_atoms_over_3.6_angstrom_from_the_semiconductors": 44, "structure_from_the_learned_potential": {"lattice_angstrom": [[4.37, 6.18, 0.0], [-8.74, 6.18, 0.0], [-3.455, 3.91, 40.599]], "species": ["Ag", "Ag", "Ag", "Ag", "Ag", "Ag", "Ag", "Ag", "Ag", "Ag", "Ag", "Ag", "Ag", "Ag", "Ag", "Ag", "Ag", "Ag", "Ag", "Ag", "Ag", "Ag", "Al", "Al", "Sb", "Al", "Sb", "Sb", "Sb", "Sb", "Sb", "Al", "Al", "Al", "Al", "Al", "Sb", "Al", "Sb", "Sb", "Al", "Al", "Al", "Sb", "Sb", "Sb", "Al", "Al", "Al", "Sb", "Sb", "Sb", "Al", "Al", "Al", "Sb", "Sb", "Sb", "Al", "Al", "Al", "Sb", "Sb", "Sb", "Al", "Al", "Al", "Sb", "Sb", "Sb", "Al", "Al", "Al", "Sb", "Sb", "Sb", "Sb", "Sb", "Sb", "Al", "Al", "Al", "Al", "Al", "Al", "Sb", "Sb", "Sb", "Sb", "Al", "Sb", "Sb", "Al", "Al", "Ag", "Ag", "Ag", "Ag", "Ag", "Ag", "Ag", "Ag", "Ag", "Ag", "Ag", "Ag", "Ag", "Ag", "Ag", "Ag", "Ag", "Ag", "Ag", "Ag", "Ag", "Ag", "Ag", "Ag", "Ag", "Ag", "Ag", "Ag", "Ag", "Ag", "Ag", "Ag", "Ag", "Ag", "Ag", "Ag", "Ag", "Ag", "Ag", "Ag", "Ag", "Ag", "Ag", "Ag"], "cartesian_positions_angstrom": [[-4.468, 12.013, -16.791], [-6.042, 6.399, -16.784], [1.511, 5.225, -16.767], [-2.511, 9.827, -16.771], [-3.27, 6.946, -16.758], [-0.486, 7.504, -16.755], [-1.333, 4.676, -16.741], [-2.091, 1.867, -16.717], [0.669, 2.496, -16.722], [-4.089, 4.109, -16.694], [-5.267, 9.209, -16.697], [-2.061, 8.284, -14.534], [-7.65, 6.985, -14.508], [-0.063, 5.766, -14.483], [2.7, 6.318, -14.401], [-4.81, 7.614, -14.393], [0.708, 8.694, -14.306], [-2.852, 5.35, -14.287], [-5.576, 4.81, -14.281], [-0.917, 3.077, -14.262], [-4.038, 10.448, -14.252], [1.904, 3.582, -14.187], [-4.382, 12.312, -12.157], [-4.41, 6.04, -12.09], [-6.537, 7.787, -12.001], [0.053, 6.214, -11.97], [-2.157, 1.672, -11.966], [-2.225, 7.635, -11.92], [-4.363, 10.837, -9.898], [-4.402, 4.592, -9.841], [0.035, 4.643, -9.82], [-2.219, 9.258, -9.802], [-6.534, 9.3, -9.798], [-2.166, 3.148, -9.756], [-4.36, 12.354, -7.666], [-4.38, 6.162, -7.658], [-6.545, 7.719, -7.648], [0.006, 6.192, -7.636], [-2.198, 7.707, -7.637], [2.2, 7.718, -7.634], [-2.185, 9.27, -5.463], [-6.555, 9.27, -5.463], [-2.185, 3.09, -5.463], [-4.37, 4.635, -5.463], [-4.37, 10.816, -5.463], [0.0, 4.635, -5.463], [-4.37, 6.18, -3.278], [-4.37, 12.361, -3.278], [0.0, 6.18, -3.278], [-2.185, 7.725, -3.278], [-6.555, 7.725, -3.278], [2.185, 7.725, -3.278], [-2.185, 9.27, -1.092], [-6.555, 9.27, -1.092], [-2.185, 3.09, -1.092], [-4.37, 4.635, -1.092], [-4.37, 10.816, -1.092], [0.0, 4.635, -1.092], [-4.37, 6.18, 1.092], [-8.74, 6.18, 1.092], [0.0, 6.18, 1.092], [-2.185, 7.725, 1.092], [-6.555, 7.725, 1.092], [2.185, 7.725, 1.092], [-2.185, 9.27, 3.278], [-6.555, 9.27, 3.278], [-2.185, 3.09, 3.278], [-4.37, 4.635, 3.278], [-4.37, 10.816, 3.278], [0.0, 4.635, 3.278], [-4.37, 6.18, 5.463], [-8.74, 6.18, 5.463], [0.0, 6.18, 5.463], [-2.185, 7.725, 5.463], [-6.555, 7.725, 5.463], [2.185, 7.725, 5.463], [-4.387, 4.613, 7.632], [0.003, 4.62, 7.635], [-4.36, 10.814, 7.652], [-2.19, 3.092, 7.64], [-2.198, 9.25, 7.658], [-6.548, 9.271, 7.661], [0.007, 6.198, 9.779], [-4.417, 6.181, 9.781], [-8.723, 6.228, 9.794], [2.193, 7.716, 9.827], [-2.216, 7.668, 9.837], [-6.549, 7.764, 9.897], [-4.446, 4.566, 11.897], [-2.198, 3.11, 11.976], [-4.32, 10.891, 11.99], [0.011, 4.696, 11.993], [-2.224, 9.109, 12.084], [-6.517, 9.237, 12.159], [-6.037, 7.291, 14.226], [-0.094, 0.434, 14.222], [-0.478, 8.413, 14.238], [1.465, 6.11, 14.252], [-3.2, 7.846, 14.293], [-2.458, 10.667, 14.369], [-1.296, 5.588, 14.365], [0.692, 3.194, 14.419], [-2.082, 2.63, 14.483], [-5.281, 10.002, 14.509], [-4.064, 5.123, 14.514], [-0.042, 6.776, 16.699], [-2.032, 9.013, 16.718], [1.129, 1.647, 16.713], [2.75, 7.23, 16.732], [-5.649, 5.644, 16.762], [1.896, 4.494, 16.764], [-0.866, 3.938, 16.753], [-4.806, 8.383, 16.752], [-4.038, 11.221, 16.768], [-2.815, 6.2, 16.758], [-3.64, 3.381, 16.761], [-3.604, 9.601, 19.116], [-4.402, 6.798, 19.123], [-5.2, 3.995, 19.119], [3.136, 5.666, 19.135], [-6.387, 9.036, 19.101], [-7.193, 6.243, 19.125], [1.174, 7.919, 19.089], [0.35, 5.125, 19.118], [-0.422, 2.301, 19.094], [-1.614, 7.375, 19.098], [-2.421, 4.562, 19.126], [-5.167, 10.223, 21.483], [-5.978, 7.413, 21.499], [-2.389, 10.788, 21.487], [1.568, 6.302, 21.49], [0.8, 3.475, 21.483], [-0.018, 0.683, 21.491], [-0.392, 8.537, 21.471], [-1.21, 5.759, 21.495], [-1.986, 2.937, 21.452], [-3.19, 7.987, 21.484], [-3.986, 5.189, 21.484]]}, "structure_relaxed_in_r2scan": {"lattice_angstrom": [[4.37, 6.18, 0.0], [-8.74, 6.18, 0.0], [-3.474, 3.907, 40.553]], "species": ["Ag", "Ag", "Ag", "Ag", "Ag", "Ag", "Ag", "Ag", "Ag", "Ag", "Ag", "Ag", "Ag", "Ag", "Ag", "Ag", "Ag", "Ag", "Ag", "Ag", "Ag", "Ag", "Al", "Al", "Sb", "Al", "Sb", "Sb", "Sb", "Sb", "Sb", "Al", "Al", "Al", "Al", "Al", "Sb", "Al", "Sb", "Sb", "Al", "Al", "Al", "Sb", "Sb", "Sb", "Al", "Al", "Al", "Sb", "Sb", "Sb", "Al", "Al", "Al", "Sb", "Sb", "Sb", "Al", "Al", "Al", "Sb", "Sb", "Sb", "Al", "Al", "Al", "Sb", "Sb", "Sb", "Al", "Al", "Al", "Sb", "Sb", "Sb", "Sb", "Sb", "Sb", "Al", "Al", "Al", "Al", "Al", "Al", "Sb", "Sb", "Sb", "Sb", "Al", "Sb", "Sb", "Al", "Al", "Ag", "Ag", "Ag", "Ag", "Ag", "Ag", "Ag", "Ag", "Ag", "Ag", "Ag", "Ag", "Ag", "Ag", "Ag", "Ag", "Ag", "Ag", "Ag", "Ag", "Ag", "Ag", "Ag", "Ag", "Ag", "Ag", "Ag", "Ag", "Ag", "Ag", "Ag", "Ag", "Ag", "Ag", "Ag", "Ag", "Ag", "Ag", "Ag", "Ag", "Ag", "Ag", "Ag", "Ag"], "cartesian_positions_angstrom": [[-4.45, 12.022, -16.774], [-6.02, 6.413, -16.771], [1.527, 5.236, -16.775], [-2.496, 9.839, -16.749], [-3.251, 6.963, -16.741], [-0.471, 7.523, -16.739], [-1.322, 4.692, -16.732], [-2.07, 1.882, -16.693], [0.68, 2.506, -16.71], [-4.071, 4.126, -16.682], [-5.262, 9.216, -16.689], [-2.054, 8.309, -14.511], [-7.634, 6.997, -14.51], [-0.043, 5.774, -14.498], [2.715, 6.321, -14.425], [-4.797, 7.648, -14.393], [0.723, 8.709, -14.316], [-2.829, 5.368, -14.278], [-5.555, 4.828, -14.284], [-0.902, 3.093, -14.255], [-4.038, 10.455, -14.249], [1.909, 3.589, -14.169], [-4.391, 12.288, -12.176], [-4.435, 6.058, -12.095], [-6.565, 7.78, -11.986], [0.027, 6.155, -11.985], [-2.188, 1.617, -11.973], [-2.229, 7.618, -11.909], [-4.374, 10.84, -9.892], [-4.418, 4.598, -9.846], [0.008, 4.625, -9.804], [-2.231, 9.259, -9.8], [-6.545, 9.306, -9.789], [-2.192, 3.132, -9.776], [-4.37, 12.354, -7.67], [-4.386, 6.16, -7.663], [-6.555, 7.719, -7.644], [-0.006, 6.19, -7.64], [-2.206, 7.71, -7.633], [2.186, 7.722, -7.638], [-2.185, 9.27, -5.463], [-6.555, 9.27, -5.463], [-2.185, 3.09, -5.463], [-4.37, 4.635, -5.463], [-4.37, 10.816, -5.463], [0.0, 4.635, -5.463], [-4.37, 6.18, -3.278], [-4.37, 12.361, -3.278], [0.0, 6.18, -3.278], [-2.185, 7.725, -3.278], [-6.555, 7.725, -3.278], [2.185, 7.725, -3.278], [-2.185, 9.27, -1.092], [-6.555, 9.27, -1.092], [-2.185, 3.09, -1.092], [-4.37, 4.635, -1.092], [-4.37, 10.816, -1.092], [0.0, 4.635, -1.092], [-4.37, 6.18, 1.092], [-8.74, 6.18, 1.092], [0.0, 6.18, 1.092], [-2.185, 7.725, 1.092], [-6.555, 7.725, 1.092], [2.185, 7.725, 1.092], [-2.185, 9.27, 3.278], [-6.555, 9.27, 3.278], [-2.185, 3.09, 3.278], [-4.37, 4.635, 3.278], [-4.37, 10.816, 3.278], [0.0, 4.635, 3.278], [-4.37, 6.18, 5.463], [-8.74, 6.18, 5.463], [0.0, 6.18, 5.463], [-2.185, 7.725, 5.463], [-6.555, 7.725, 5.463], [2.185, 7.725, 5.463], [-4.365, 4.62, 7.628], [0.022, 4.637, 7.638], [-4.347, 10.82, 7.648], [-2.167, 3.096, 7.648], [-2.179, 9.256, 7.662], [-6.534, 9.275, 7.663], [0.042, 6.226, 9.781], [-4.378, 6.191, 9.777], [-8.691, 6.228, 9.797], [2.234, 7.735, 9.832], [-2.183, 7.692, 9.842], [-6.518, 7.766, 9.882], [-4.369, 4.566, 11.882], [-2.117, 3.118, 12.01], [-4.283, 10.888, 11.999], [0.085, 4.704, 11.97], [-2.17, 9.147, 12.095], [-6.477, 9.207, 12.171], [-6.075, 7.29, 14.234], [-0.125, 0.412, 14.238], [-0.512, 8.378, 14.258], [1.431, 6.085, 14.295], [-3.225, 7.833, 14.28], [-2.48, 10.659, 14.415], [-1.32, 5.539, 14.349], [0.652, 3.162, 14.407], [-2.113, 2.6, 14.499], [-5.318, 9.994, 14.511], [-4.103, 5.14, 14.509], [-0.068, 6.764, 16.698], [-2.056, 8.99, 16.714], [1.112, 1.638, 16.72], [2.738, 7.208, 16.733], [-5.667, 5.635, 16.769], [1.876, 4.484, 16.768], [-0.889, 3.934, 16.746], [-4.818, 8.364, 16.75], [-4.063, 11.207, 16.754], [-2.831, 6.18, 16.753], [-3.668, 3.373, 16.754], [-3.612, 9.599, 19.097], [-4.411, 6.791, 19.114], [-5.21, 3.984, 19.112], [3.136, 5.658, 19.135], [-6.39, 9.029, 19.092], [-7.204, 6.244, 19.118], [1.166, 7.911, 19.07], [0.342, 5.117, 19.115], [-0.441, 2.305, 19.071], [-1.624, 7.378, 19.086], [-2.433, 4.551, 19.115], [-5.17, 10.227, 21.47], [-5.981, 7.41, 21.484], [-2.4, 10.797, 21.465], [1.567, 6.307, 21.463], [0.796, 3.474, 21.465], [-0.024, 0.699, 21.465], [-0.387, 8.531, 21.456], [-1.222, 5.77, 21.457], [-1.986, 2.941, 21.442], [-3.2, 7.991, 21.468], [-3.999, 5.186, 21.459]]}}, {"contact_face": "(110)", "contact_strains_percent": [0.4, 0.4], "area_angstrom2": 108.0, "formula": "Ag84Al49Sb48", "electron_barrier_eV": 0.93, "hole_barrier_eV": 0.64, "interface_energy_J_per_m2": 0.75, "k_mesh": [4, 2, 1], "largest_force_eV_per_angstrom": 0.023, "relaxation_settled": true, "thickest_mixed_layer_angstrom": 1.7, "contact_atoms": 84, "contact_atoms_over_3.6_angstrom_from_the_semiconductors": 52, "structure_from_the_learned_potential": {"lattice_angstrom": [[8.74, 0.0, 0.0], [0.0, 12.361, 0.0], [-1.734, 3.018, 39.843]], "species": ["Ag", "Ag", "Ag", "Ag", "Ag", "Ag", "Ag", "Ag", "Ag", "Ag", "Ag", "Ag", "Ag", "Ag", "Ag", "Ag", "Ag", "Ag", "Ag", "Ag", "Ag", "Ag", "Ag", "Ag", "Ag", "Ag", "Ag", "Ag", "Ag", "Al", "Sb", "Al", "Sb", "Al", "Sb", "Al", "Sb", "Sb", "Al", "Sb", "Sb", "Sb", "Al", "Al", "Al", "Al", "Sb", "Al", "Sb", "Sb", "Al", "Al", "Sb", "Al", "Al", "Al", "Al", "Sb", "Sb", "Sb", "Sb", "Al", "Al", "Al", "Al", "Sb", "Sb", "Sb", "Sb", "Al", "Al", "Al", "Al", "Sb", "Sb", "Sb", "Sb", "Al", "Al", "Al", "Al", "Sb", "Sb", "Sb", "Sb", "Al", "Al", "Al", "Al", "Sb", "Sb", "Sb", "Sb", "Al", "Al", "Al", "Al", "Sb", "Sb", "Sb", "Sb", "Sb", "Al", "Sb", "Sb", "Al", "Al", "Sb", "Al", "Al", "Al", "Al", "Al", "Sb", "Sb", "Sb", "Sb", "Sb", "Sb", "Al", "Al", "Sb", "Sb", "Al", "Al", "Ag", "Ag", "Ag", "Ag", "Ag", "Ag", "Ag", "Ag", "Ag", "Ag", "Al", "Ag", "Ag", "Ag", "Ag", "Ag", "Ag", "Ag", "Ag", "Ag", "Ag", "Ag", "Ag", "Ag", "Ag", "Ag", "Ag", "Ag", "Ag", "Ag", "Ag", "Ag", "Ag", "Ag", "Ag", "Ag", "Ag", "Ag", "Ag", "Ag", "Ag", "Ag", "Ag", "Ag", "Ag", "Ag", "Ag", "Ag", "Ag", "Ag", "Ag", "Ag", "Ag", "Ag", "Ag", "Ag"], "cartesian_positions_angstrom": [[6.796, 1.798, -17.084], [3.863, 6.047, -17.083], [0.942, 1.801, -17.063], [0.977, 6.038, -17.08], [6.781, 6.035, -17.042], [3.875, 10.09, -16.962], [3.889, 1.806, -17.014], [0.963, 10.098, -16.954], [6.788, 10.121, -16.945], [8.244, 3.974, -15.701], [5.305, 3.953, -15.686], [2.414, 3.909, -15.705], [8.235, 8.061, -15.554], [2.422, 12.128, -15.508], [5.34, 8.072, -15.53], [2.42, 8.084, -15.496], [5.321, 12.113, -15.436], [8.255, 12.093, -15.402], [6.778, 1.983, -14.352], [3.838, 5.88, -14.28], [0.95, 1.955, -14.277], [0.966, 5.896, -14.244], [3.846, 1.907, -14.146], [6.775, 5.982, -14.093], [3.896, 10.114, -13.986], [0.974, 10.107, -13.941], [6.816, 10.153, -13.916], [8.255, 3.884, -12.763], [5.283, 3.933, -12.73], [8.7, 12.102, -12.379], [2.24, 7.893, -12.296], [4.311, 12.065, -12.258], [6.604, 8.112, -12.023], [8.665, 6.413, -11.926], [2.165, 1.377, -11.901], [4.546, 6.423, -11.891], [6.486, 1.28, -11.764], [0.033, 10.849, -9.904], [2.166, 9.25, -9.876], [0.002, 4.646, -9.848], [4.377, 4.647, -9.844], [4.331, 10.798, -9.848], [2.184, 3.085, -9.849], [6.557, 3.069, -9.764], [6.573, 9.39, -9.698], [0.035, 12.351, -7.677], [2.179, 7.719, -7.682], [4.351, 12.356, -7.662], [2.195, 1.573, -7.644], [6.558, 7.713, -7.636], [4.365, 6.192, -7.624], [8.741, 6.188, -7.622], [6.566, 1.512, -7.609], [2.185, 3.09, -5.463], [2.185, 9.27, -5.463], [6.555, 3.09, -5.463], [6.555, 9.27, -5.463], [0.0, 10.816, -5.463], [0.0, 4.635, -5.463], [4.37, 10.816, -5.463], [4.37, 4.635, -5.463], [4.37, 6.18, -3.278], [4.37, 0.0, -3.278], [0.0, 6.18, -3.278], [0.0, 0.0, -3.278], [2.185, 1.545, -3.278], [2.185, 7.725, -3.278], [6.555, 1.545, -3.278], [6.555, 7.725, -3.278], [6.555, 9.27, -1.092], [6.555, 3.09, -1.092], [2.185, 9.27, -1.092], [2.185, 3.09, -1.092], [4.37, 4.635, -1.092], [4.37, 10.816, -1.092], [0.0, 4.635, -1.092], [0.0, 10.816, -1.092], [0.0, 0.0, 1.092], [0.0, 6.18, 1.092], [4.37, 0.0, 1.092], [4.37, 6.18, 1.092], [6.555, 7.725, 1.092], [6.555, 1.545, 1.092], [2.185, 7.725, 1.092], [2.185, 1.545, 1.092], [2.185, 3.09, 3.278], [2.185, 9.27, 3.278], [6.555, 3.09, 3.278], [6.555, 9.27, 3.278], [0.0, 10.816, 3.278], [0.0, 4.635, 3.278], [4.37, 10.816, 3.278], [4.37, 4.635, 3.278], [4.37, 6.18, 5.463], [4.37, 0.0, 5.463], [0.0, 6.18, 5.463], [0.0, 0.0, 5.463], [2.185, 1.545, 5.463], [2.185, 7.725, 5.463], [6.555, 1.545, 5.463], [6.555, 7.725, 5.463], [4.38, 4.614, 7.615], [6.547, 9.281, 7.613], [-0.01, 10.798, 7.659], [0.008, 4.651, 7.651], [2.18, 9.274, 7.626], [2.177, 3.089, 7.659], [4.366, 10.808, 7.653], [6.576, 3.08, 7.679], [8.692, 0.004, 9.809], [-0.014, 6.176, 9.843], [4.363, 6.15, 9.786], [4.391, 0.088, 9.75], [6.544, 7.729, 9.842], [2.141, 1.509, 9.826], [2.185, 7.727, 9.846], [6.561, 1.592, 9.913], [4.241, 4.344, 11.777], [-0.056, 4.454, 11.917], [2.352, 9.497, 11.878], [6.588, 9.484, 11.931], [0.104, 11.016, 12.169], [4.459, 11.146, 12.085], [2.083, 2.735, 12.245], [6.497, 2.797, 12.43], [3.457, 7.024, 12.711], [6.574, 6.879, 12.756], [7.977, 0.778, 13.887], [5.074, 0.823, 13.92], [2.14, 0.788, 13.991], [2.036, 4.915, 14.036], [7.995, 8.961, 14.142], [5.044, 8.976, 14.116], [5.086, 4.994, 14.27], [2.116, 8.896, 14.332], [7.897, 5.025, 14.431], [6.557, 2.799, 15.301], [0.677, 2.83, 15.426], [3.587, 2.816, 15.433], [3.604, 11.112, 15.481], [0.696, 11.103, 15.48], [6.509, 11.087, 15.518], [0.667, 6.895, 15.638], [6.539, 6.992, 15.629], [3.586, 6.927, 15.663], [7.974, 0.783, 16.898], [5.066, 0.806, 16.895], [2.145, 0.769, 16.926], [2.162, 4.826, 16.976], [7.992, 9.054, 17.01], [5.049, 9.046, 17.003], [5.073, 4.817, 17.045], [7.972, 4.799, 17.047], [2.141, 9.054, 17.088], [6.515, 11.116, 18.431], [6.52, 6.944, 18.465], [6.519, 2.767, 18.422], [3.617, 11.121, 18.433], [3.605, 6.933, 18.485], [3.598, 2.781, 18.431], [0.68, 11.123, 18.437], [0.694, 6.926, 18.481], [0.701, 2.777, 18.435], [5.059, 9.038, 19.896], [5.062, 4.837, 19.906], [5.058, 0.775, 19.9], [2.145, 9.043, 19.914], [2.151, 4.84, 19.905], [2.147, 0.764, 19.905], [7.975, 9.039, 19.889], [7.966, 4.836, 19.905], [7.972, 0.771, 19.901], [3.603, 6.938, 21.333], [3.594, 2.775, 21.387], [3.611, 11.111, 21.361], [0.689, 6.924, 21.319], [0.691, 2.782, 21.382], [0.681, 11.115, 21.363], [6.514, 6.947, 21.318], [6.516, 2.764, 21.386], [6.508, 11.109, 21.357]]}, "structure_relaxed_in_r2scan": {"lattice_angstrom": [[8.74, 0.0, 0.0], [0.0, 12.361, 0.0], [-1.781, 3.02, 39.833]], "species": ["Ag", "Ag", "Ag", "Ag", "Ag", "Ag", "Ag", "Ag", "Ag", "Ag", "Ag", "Ag", "Ag", "Ag", "Ag", "Ag", "Ag", "Ag", "Ag", "Ag", "Ag", "Ag", "Ag", "Ag", "Ag", "Ag", "Ag", "Ag", "Ag", "Al", "Sb", "Al", "Sb", "Al", "Sb", "Al", "Sb", "Sb", "Al", "Sb", "Sb", "Sb", "Al", "Al", "Al", "Al", "Sb", "Al", "Sb", "Sb", "Al", "Al", "Sb", "Al", "Al", "Al", "Al", "Sb", "Sb", "Sb", "Sb", "Al", "Al", "Al", "Al", "Sb", "Sb", "Sb", "Sb", "Al", "Al", "Al", "Al", "Sb", "Sb", "Sb", "Sb", "Al", "Al", "Al", "Al", "Sb", "Sb", "Sb", "Sb", "Al", "Al", "Al", "Al", "Sb", "Sb", "Sb", "Sb", "Al", "Al", "Al", "Al", "Sb", "Sb", "Sb", "Sb", "Sb", "Al", "Sb", "Sb", "Al", "Al", "Sb", "Al", "Al", "Al", "Al", "Al", "Sb", "Sb", "Sb", "Sb", "Sb", "Sb", "Al", "Al", "Sb", "Sb", "Al", "Al", "Ag", "Ag", "Ag", "Ag", "Ag", "Ag", "Ag", "Ag", "Ag", "Ag", "Al", "Ag", "Ag", "Ag", "Ag", "Ag", "Ag", "Ag", "Ag", "Ag", "Ag", "Ag", "Ag", "Ag", "Ag", "Ag", "Ag", "Ag", "Ag", "Ag", "Ag", "Ag", "Ag", "Ag", "Ag", "Ag", "Ag", "Ag", "Ag", "Ag", "Ag", "Ag", "Ag", "Ag", "Ag", "Ag", "Ag", "Ag", "Ag", "Ag", "Ag", "Ag", "Ag", "Ag", "Ag", "Ag"], "cartesian_positions_angstrom": [[6.816, 1.794, -17.084], [3.878, 6.048, -17.096], [0.955, 1.807, -17.067], [0.998, 6.035, -17.087], [6.794, 6.038, -17.056], [3.888, 10.096, -16.977], [3.905, 1.809, -17.034], [0.98, 10.1, -16.962], [6.802, 10.126, -16.961], [8.243, 3.976, -15.724], [5.312, 3.94, -15.724], [2.421, 3.901, -15.712], [8.246, 8.061, -15.546], [2.426, 12.139, -15.53], [5.346, 8.079, -15.538], [2.429, 8.092, -15.5], [5.326, 12.122, -15.462], [8.255, 12.096, -15.424], [6.776, 1.984, -14.365], [3.854, 5.871, -14.323], [0.934, 1.964, -14.289], [0.972, 5.89, -14.267], [3.846, 1.904, -14.178], [6.773, 5.973, -14.139], [3.894, 10.143, -14.017], [0.973, 10.128, -13.978], [6.815, 10.145, -13.953], [8.234, 3.914, -12.806], [5.284, 3.937, -12.79], [8.708, 12.073, -12.372], [2.219, 7.927, -12.27], [4.307, 12.055, -12.275], [6.582, 8.102, -12.049], [8.667, 6.427, -11.939], [2.157, 1.36, -11.914], [4.51, 6.416, -11.923], [6.493, 1.282, -11.779], [0.02, 10.85, -9.881], [2.156, 9.245, -9.851], [-0.005, 4.657, -9.86], [4.372, 4.663, -9.855], [4.323, 10.802, -9.842], [2.182, 3.085, -9.87], [6.55, 3.067, -9.776], [6.563, 9.376, -9.703], [0.026, 12.357, -7.673], [2.177, 7.712, -7.662], [4.346, 12.359, -7.666], [2.186, 1.579, -7.649], [6.552, 7.71, -7.631], [4.365, 6.184, -7.628], [8.737, 6.182, -7.628], [6.557, 1.521, -7.605], [2.185, 3.09, -5.463], [2.185, 9.27, -5.463], [6.555, 3.09, -5.463], [6.555, 9.27, -5.463], [0.0, 10.816, -5.463], [0.0, 4.635, -5.463], [4.37, 10.816, -5.463], [4.37, 4.635, -5.463], [4.37, 6.18, -3.278], [4.37, 0.0, -3.278], [0.0, 6.18, -3.278], [0.0, 0.0, -3.278], [2.185, 1.545, -3.278], [2.185, 7.725, -3.278], [6.555, 1.545, -3.278], [6.555, 7.725, -3.278], [6.555, 9.27, -1.092], [6.555, 3.09, -1.092], [2.185, 9.27, -1.092], [2.185, 3.09, -1.092], [4.37, 4.635, -1.092], [4.37, 10.816, -1.092], [0.0, 4.635, -1.092], [0.0, 10.816, -1.092], [0.0, 0.0, 1.092], [0.0, 6.18, 1.092], [4.37, 0.0, 1.092], [4.37, 6.18, 1.092], [6.555, 7.725, 1.092], [6.555, 1.545, 1.092], [2.185, 7.725, 1.092], [2.185, 1.545, 1.092], [2.185, 3.09, 3.278], [2.185, 9.27, 3.278], [6.555, 3.09, 3.278], [6.555, 9.27, 3.278], [0.0, 10.816, 3.278], [0.0, 4.635, 3.278], [4.37, 10.816, 3.278], [4.37, 4.635, 3.278], [4.37, 6.18, 5.463], [4.37, 0.0, 5.463], [0.0, 6.18, 5.463], [0.0, 0.0, 5.463], [2.185, 1.545, 5.463], [2.185, 7.725, 5.463], [6.555, 1.545, 5.463], [6.555, 7.725, 5.463], [4.385, 4.618, 7.609], [6.555, 9.271, 7.625], [-0.003, 10.792, 7.643], [0.014, 4.662, 7.656], [2.186, 9.267, 7.632], [2.181, 3.091, 7.66], [4.371, 10.8, 7.635], [6.587, 3.086, 7.677], [8.718, -0.013, 9.802], [0.004, 6.181, 9.868], [4.374, 6.158, 9.784], [4.403, 0.077, 9.731], [6.559, 7.744, 9.858], [2.16, 1.514, 9.817], [2.2, 7.751, 9.86], [6.579, 1.58, 9.888], [4.286, 4.349, 11.767], [-0.047, 4.427, 11.928], [2.394, 9.474, 11.937], [6.608, 9.504, 11.95], [0.135, 11.014, 12.17], [4.482, 11.157, 12.072], [2.127, 2.725, 12.257], [6.52, 2.744, 12.419], [3.465, 7.012, 12.767], [6.563, 6.929, 12.816], [7.974, 0.76, 13.927], [5.068, 0.809, 13.947], [2.136, 0.825, 14.024], [2.059, 4.908, 14.081], [7.995, 8.97, 14.18], [5.024, 8.988, 14.138], [5.079, 5.007, 14.281], [2.117, 8.889, 14.37], [7.898, 5.027, 14.435], [6.55, 2.781, 15.312], [0.666, 2.834, 15.458], [3.596, 2.814, 15.456], [3.598, 11.124, 15.502], [0.69, 11.115, 15.502], [6.504, 11.083, 15.526], [0.656, 6.901, 15.644], [6.523, 7.018, 15.654], [3.585, 6.93, 15.686], [7.97, 0.787, 16.924], [5.065, 0.804, 16.921], [2.137, 0.774, 16.951], [2.152, 4.832, 16.99], [7.999, 9.057, 17.038], [5.038, 9.053, 17.023], [5.06, 4.819, 17.048], [7.958, 4.811, 17.05], [2.132, 9.062, 17.105], [6.512, 11.118, 18.428], [6.511, 6.951, 18.475], [6.509, 2.782, 18.434], [3.604, 11.124, 18.446], [3.604, 6.935, 18.488], [3.596, 2.792, 18.428], [0.674, 11.125, 18.463], [0.682, 6.928, 18.486], [0.689, 2.787, 18.434], [5.047, 9.056, 19.894], [5.052, 4.841, 19.902], [5.045, 0.77, 19.892], [2.134, 9.031, 19.916], [2.136, 4.837, 19.893], [2.134, 0.787, 19.901], [7.965, 9.046, 19.896], [7.97, 4.839, 19.902], [7.961, 0.78, 19.9], [3.594, 6.941, 21.311], [3.58, 2.784, 21.37], [3.586, 11.119, 21.351], [0.673, 6.928, 21.313], [0.666, 2.787, 21.381], [0.662, 11.117, 21.35], [6.495, 6.952, 21.301], [6.497, 2.774, 21.369], [6.492, 11.117, 21.358]]}}], "notes_on_the_results": {"notes": ["in 1 of its 4 cells the two crystals have mixed, so the interface isn't abrupt: the barrier there is that of the mixed layer found, and not of the contact's own crystal and face, and the interface energy includes the heat of that reaction, as far as this thin cell and short search let it go"]}, "run_times": ["structure search with the learned potential PET-MAD, 8 runs (86 to 189 atoms): 430 to 2,219 s each on 16 vCPUs (AMD EPYC).", "r²SCAN relaxation in our DFT code, 3 runs (138 to 181 atoms): 138 to 281 s each on 16 vCPUs (AMD EPYC).", "r²SCAN single point in our DFT code (138 atoms): 675 s on 60 vCPUs (Intel Xeon).", "r²SCAN relaxation in our DFT code (188 atoms): 203 s on 60 vCPUs (Intel Xeon).", "r²SCAN single point in our DFT code, 3 runs (138 to 188 atoms): 141 to 326 s each on 60 vCPUs (AMD EPYC, Intel Xeon)."]}